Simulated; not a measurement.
{"formula": "Zn2B2O5", "space_group": "P-1", "property": "band gap under pressure", "method": {"name": "r²SCAN, from cells of slightly less and more volume with the shape and atoms relaxed, at 0 K", "program": "dft", "known_error": "In our tests of r²SCAN on nine mostly stiff crystals without moments, the gap's dE/d ln V was on average 1.0 eV from the measured one and its dE/dP 7 meV per GPa, though a soft crystal's error per GPa can be many times that."}, "notes": ["The remaining notes are on the crystal's structure and ground state.", "The gap in r²SCAN is typically 20 to 30% too narrow, by our tests."], "caution": "Some of these results are doubtful; see the notes after them.", "structure": {"cell": {"a": 3.157, "b": 6.106, "c": 9.281, "alpha": 103.92, "beta": 90.57, "gamma": 92.78}, "sites": [["Zn", "2i", 0.2348, 0.3642, 0.0989], ["Zn", "2i", 0.2522, 0.7832, 0.6375], ["B", "2i", 0.3218, 0.3181, 0.6441], ["B", "2i", 0.3172, 0.8797, 0.1695], ["O", "2i", 0.1805, 0.0886, 0.1791], ["O", "2i", 0.2483, 0.275, 0.4961], ["O", "2i", 0.2621, 0.6946, 0.0534], ["O", "2i", 0.2757, 0.5235, 0.7395], ["O", "2i", 0.4657, 0.1392, 0.6996]], "relaxed_in": "r²SCAN", "starting_structure": "a guess, made by putting other elements into another crystal's structure, and relaxing or resizing it with learned potentials"}, "values": {"gap_slope_with_pressure_meV_per_GPa": null, "gap_slope_with_log_volume_eV": null, "least_direct_gap_slope_with_log_volume_eV": null, "hydrostatic_bulk_modulus_GPa": 119}, "ground_state": {"method": "r²SCAN", "program": "dft", "energy_above_hull_meV_per_atom": 53, "band_gap_eV": 4.4, "magnetic_order": "none"}, "notes_on_the_results": {"notes": ["With 2% less and more volume (steps of 0.02 in ln V), and the shape and atoms relaxed, the pressure changes by +2.68 and −2.10 GPa, which is a bulk modulus of 119 GPa. Each 1% of volume changes a by 0.44%, b by 0.39% and c by 0.23%, and the angles too.", "The r²SCAN gap changes by +96 meV when squeezed and by −121 meV when stretched. Those make no single slope. The squeezed side alone gives a dE/d ln V of −4.80 eV and the stretched side −6.06, and neither counts as a result.", "The least direct gap changes by +67 meV when squeezed and by −148 meV when stretched. Those make no single slope. The squeezed side alone gives a dE/d ln V of −3.37 eV and the stretched side −7.42, and neither counts as a result."]}, "run_times": {"this_property": ["r²SCAN relaxation in a fixed cell, 11 runs (18 atoms, 240 k-points): from 15 s (5 steps) to 43 s (7 steps) on 16 vCPUs (AMD EPYC), summing to 5.0 min.", "r²SCAN single point with band energies, 3 runs (18 atoms): from 8 s (60 k-points, bands at 108 k-points) to 8 s (48 k-points, bands at 99 k-points) on 16 vCPUs (AMD EPYC), summing to 24 s.", "Together these used 87 vCPU-minutes."]}}